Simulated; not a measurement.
{"formula": "CrMnIr2", "space_group": "P4/mmm", "property": "Bader charges", "method": {"name": "r²SCAN, with Bader's analysis of the density", "program": "our DFT code", "known_error": "In our tests on over 100 crystals, our DFT code's and VASP's mean charges of an element differed by 0.01 e in the median, and by about 0.3 e at most, in perchlorates, where our DFT code's match a calculation with all the electrons."}, "notes": ["A Bader charge is not an oxidation state: in a salt it's usually smaller, and in an alloy it also counts how the atoms share the space.", "Our own script averages the atoms' charges, and gives any maximum of the density on a bond between two like atoms of a non-metal or metalloid to those atoms.", "Electrons between the atoms, as in an electride, count as an atom's unless the density has a maximum there.", "The values leave out spin–orbit coupling.", "The remaining notes are on the crystal's structure and ground state.", "r²SCAN can give a metal moments that are too large, or that the real one lacks, and can choose the wrong order."], "values": {"mean_charges_e": {"Cr": 0.98, "Mn": 0.8, "Ir": -0.89}, "mean_basin_volumes_Å3": {"Cr": 9.4, "Mn": 9.7, "Ir": 17.6}}, "structure": {"cell": {"a": 3.84, "c": 3.678}, "sites": [["Cr", "1a", 0, 0, 0], ["Mn", "1c", 0.5, 0.5, 0], ["Ir", "2e", 0, 0.5, 0.5]], "relaxed_in": "r²SCAN", "starting_structure": "a calculated one from the Alexandria database"}, "ground_state": {"method": "r²SCAN", "program": "our DFT code", "energy_above_hull_meV_per_atom": 0, "magnetic_order": "ferrimagnetic"}, "run_times": {"this_property": ["Our DFT code, r²SCAN single point with Bader charges (4 atoms, 3,744 k-points, spin-polarised): 73 s on 4 vCPUs (AMD EPYC)."]}}